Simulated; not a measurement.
{"formula": "C5H3BrN2S", "space_group": "P2_1/c", "property": "relaxed structure and formation energy", "method": {"name": "r²SCAN+rVV10", "program": "dft", "known_error": "On molecular and organic crystals with hydrogen in our tests, none with a Hubbard U, it put 14 formation energies 0.1 eV per atom below their measured enthalpies, and made volumes 5% too small, on average. Its competing phases and elements may have used any of our builds. Put on one zero, their energies agreed within 0.13 meV per atom in nine of ten, but about one magnetic run in fifty ended in another state."}, "notes": ["The hull is built from a list of measured and predicted phases of these elements, in the same method. Most of those were relaxed by a learned potential and then loosely by DFT, which in a few left the potential's cell as it was.", "The formation energy leaves out zero-point energy, which matters with so much hydrogen, and in our tests those of compounds rich in N–H bonds lay 0.06 to 0.19 eV per atom below their measured enthalpies.", "The cohesive energy is relative to free atoms, and not to free molecules.", "An organic compound can lie far above the hull and still keep, since its bonds change only over high barriers.", "The groups are judged by their atoms' distances, and leave out bonds to metals.", "A label such as C1 counts that element's sites, in the structure's order.", "The formation energy is relative to graphite, H₂ molecules, N₂ molecules, orthorhombic S₈ and solid Br₂.", "Our list of phases has no other structure of this formula, so none was compared.", "In a crystal of molecules, the gap in r²SCAN+rVV10 was typically 35 to 45% narrower than by G₀W₀ in our tests."], "values": {"formation_energy_eV_per_atom": 0.095, "energy_above_hull_meV_per_atom": 327, "cohesive_energy_eV_per_atom": 4.88, "band_gap_eV": 3.48, "gap_is_direct": false, "least_direct_gap_eV": 3.52, "density_g_per_cm3": 2.23, "volume_Å3_per_atom": 12.59, "magnetic_order": "none", "covalent_groups_of_non_metals_per_formula_unit": {"C5H3BrN2S": 1}, "dimensions_of_bonding": 0, "is_polar": false, "nearest_neighbours_Å": {"H–N": 1.04, "C–H": 1.08, "C–N": 1.33, "C–C": 1.37, "C–S": 1.73, "C–Br": 1.87}, "neighbours": {"C1": "1 H at 1.08 Å and 2 N at 1.33 and 1.36 Å (N–C–N 113°)", "C2": "1 N at 1.37 Å and 2 C at 1.39 and 1.41 Å", "C3": "1 N at 1.36 Å, 1 C at 1.39 Å (N–C–C 112°) and 1 S at 1.73 Å", "C4": "1 H at 1.08 Å and 2 C at 1.37 and 1.41 Å (C–C–C 109°)", "C5": "1 C at 1.37 Å, 1 S at 1.74 Å and 1 Br at 1.87 Å", "H1": "1 N at 1.04 Å, facing 1 N at 1.86 Å (N–H···N 169°)", "H2 and H3": "1 C at 1.08 Å", "N1": "1 H at 1.04 Å and 2 C at 1.36 and 1.37 Å (C–N–C 106°)", "N2": "2 C at 1.33 and 1.36 Å (103° apart)", "S": "2 C at 1.73 and 1.74 Å (90° apart)", "Br": "1 C at 1.87 Å"}, "lowest_mixture_of_other_formulas": [{"formula": "C", "share_of_atoms": 0.417}, {"formula": "NH4Br", "space_group": "P-43m", "share_of_atoms": 0.375, "formation_energy_eV_per_atom": -0.6, "structure_is_from": "the Materials Project"}, {"formula": "N2", "space_group": "P4_2/mnm", "share_of_atoms": 0.104, "formation_energy_eV_per_atom": -0.047, "structure_is_from": "the Materials Project"}, {"formula": "S", "share_of_atoms": 0.062}, {"formula": "S2Br2", "space_group": "Aea2", "share_of_atoms": 0.042, "formation_energy_eV_per_atom": -0.05, "structure_is_from": "the Materials Project"}], "energy_above_that_mixture_meV_per_atom": 327}, "measured": ["The calculation began from the structure of COD 2226908 (doi:10.1107/S1600536810027224).", "Measured: volume 13.05 Å³/atom (100 K, diffraction)."], "structure": {"cell": {"a": 3.827, "b": 16.929, "c": 10.028, "beta": 111.58}, "sites": [["C", "4e", 0.0738, 0.2307, 0.3712], ["C", "4e", 0.1382, 0.6512, 0.6131], ["C", "4e", 0.1424, 0.6659, 0.7498], ["C", "4e", 0.262, 0.5751, 0.5931], ["C", "4e", 0.3572, 0.5338, 0.7186], ["H", "4e", 0.0295, 0.2304, 0.0682], ["H", "4e", 0.1892, 0.1726, 0.4038], ["H", "4e", 0.2779, 0.5517, 0.4954], ["N", "4e", 0.0036, 0.2186, 0.9634], ["N", "4e", 0.0097, 0.7395, 0.7599], ["S", "4e", 0.3032, 0.5851, 0.8603], ["Br", "4e", 0.4655, 0.5703, 0.2527]], "relaxed_in": "r²SCAN+rVV10", "before_relaxation": {"source": "a measured one from the Crystallography Open Database", "space_group": "P2_1/c", "cell": {"a": 3.892, "b": 17.118, "c": 10.093, "beta": 111.31}, "sites": [["C", "4e", 0.0721, 0.231, 0.3697], ["C", "4e", 0.1386, 0.6521, 0.6147], ["C", "4e", 0.1405, 0.6662, 0.7497], ["C", "4e", 0.2645, 0.576, 0.5926], ["C", "4e", 0.356, 0.5359, 0.7194], ["H", "4e", 0.0374, 0.2276, 0.0515], ["H", "4e", 0.1698, 0.18, 0.396], ["H", "4e", 0.2815, 0.5568, 0.5068], ["N", "4e", 0.0011, 0.2189, 0.9614], ["N", "4e", 0.0091, 0.7397, 0.7611], ["S", "4e", 0.3001, 0.5861, 0.8603], ["Br", "4e", 0.469, 0.5675, 0.2517]]}}, "notes_on_the_results": {"notes": ["DFT reaches this structure both by itself and after a learned potential has taken the relaxation's first steps. No distortion of lower symmetry was looked for, except any that an order of spins or orbitals brings, so the crystal may be unstable against one.", "The strongest bonds, judged by their lengths, form separate C₅H₃N₂SBr groups, and the shortest contact between those is H–N at 1.86 Å. Between atoms other than H it is N–N at 2.88 Å.", "The relaxed crystal is itself among the listed phases, and the Materials Project or the COD lists a sample in its space group.", "No moments survive from a start with parallel spins.", "The band gap is indirect, from a point near k = (0.32, 0, −0.6) to a point near k = (0.48, 0.26, −0.31). The least direct gap lies at a point near k = (0.5, 0.25, −0.25). Here k is in the reciprocal axes of the conventional cell."]}, "run_times": {"relaxation_and_ground_state": ["The learned potential PET-MAD, first guess at the structure, which DFT may not use (48 atoms): 18 s on 4 vCPUs (Intel Xeon).", "r²SCAN+rVV10 single point, 2 runs (48 atoms, 16 k-points, spin-polarised): 8 to 12 s each on 16 vCPUs (AMD EPYC).", "r²SCAN+rVV10 relaxation, 5 runs (48 atoms): from 16 s (10 k-points, 8 steps) to 23 s (16 k-points, 2 steps) on 16 vCPUs, summing to 94 s.", "r²SCAN+rVV10 single point with band energies, 3 runs (48 atoms, 16 k-points): from 12 s (bands at 60 k-points) to 21 s (bands at 56 k-points) on 16 vCPUs, summing to 46 s.", "Together these used 44 vCPU-minutes."]}}